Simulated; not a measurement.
{"formula": "Na2LiUBr6", "space_group": "P2_1/c", "property": "magnetic ground state among collinear orders", "method": {"name": "r²SCAN+U (U = 1 eV on uranium)", "program": "dft", "known_error": "On oxides and halides of Ce and uranium we have tested it on only two measured magnets, which are too few to give its error."}, "notes": ["The moments are spins alone, and a site's is that within a sphere whose radius is about 0.4 of its atom's shortest bond.", "The values with spin–orbit coupling rest on a further run, with no atom moved and the spins started along c. All the others leave it out. A small change in an actinide's spin doesn't show that the coupling matters little.", "The moments on uranium are the spins alone, without the orbital moment, which opposes the spin and is usually as large or larger. The real moments on uranium, and their order, may be quite different, or they may vanish.", "In our tests on UO₂, CeO₂ and CeF₃, the gap in r²SCAN+U was about 1 to 3 eV too narrow (against the measured gaps in Chen and Kaltsoyannis, J. Phys. Chem. C 126, 11426, 2022; Lukens et al., Chemical Science, 2023; and Itoh et al., Journal of Luminescence, 2009).", "With spin–orbit coupling a gap in r²SCAN+U is usually too narrow, so it needn't be nearer the real one than the gap without."], "caution": "Some of these results are doubtful; see the notes after them.", "structure": {"cell": {"a": 7.112, "b": 7.604, "c": 12.723, "beta": 121.62}, "sites": [["Na", "4e", 0.1979, 0.0907, 0.7373], ["Li", "2a", 0, 0, 0], ["U", "2d", 0.5, 0, 0.5], ["Br", "4e", 0.0988, 0.1953, 0.4295], ["Br", "4e", 0.2346, 0.679, 0.4232], ["Br", "4e", 0.3964, 0.0568, 0.2474]], "relaxed_in": "r²SCAN+U (U = 1 eV on uranium)", "starting_structure": "a calculated one from the Alexandria database"}, "values": {"magnetic_order": "ferromagnetic", "kind_of_order_is_decided_in_this_method": false, "net_moment_μB_per_formula_unit": 3.0, "magnetisation_T": 0.12, "site_moments_μB": {"U": 2.78}, "with_spin_orbit": {"sizes_of_spin_moments_μB": {"U": 2.67}, "net_spin_moment_μB_per_formula_unit": 2.9}, "without_it_on_the_same_k_points": {"sizes_of_spin_moments_μB": {"U": 2.78}, "net_spin_moment_μB_per_formula_unit": 3.0}, "list_of_orders": [{"order": "parallel spins", "energy_meV_per_magnetic_atom": 0}, {"order": "spins opposed in none of the U–U pairs at 7.11 Å and half at 7.41 Å", "energy_meV_per_magnetic_atom": 0.1}, {"order": "spins opposed in none of the U–U pairs at 7.11 Å and all at 7.41 Å", "energy_meV_per_magnetic_atom": 0.1}, {"order": "spins opposed in all of the U–U pairs at 7.11 Å and none at 7.41 Å", "energy_meV_per_magnetic_atom": 0.1}]}, "ground_state": {"method": "r²SCAN+U", "program": "dft", "energy_above_hull_meV_per_atom": 38}, "notes_on_the_results": {"notes": ["By their coarse meshes of k-points, the list's energies can be several meV off.", "The magnetic order is undecided, since the lowest states are too close to rank with confidence. One of them has opposed spins and no net moment, and the values are for another. The spins lie 7.1 Å or more apart and hardly couple, so they would be paramagnetic at all but the lowest temperatures.", "This is the lowest state found from seven collinear starts. The list's distances and energies, per U, are from rougher runs with fewer k-points, on the structure relaxed from parallel spins. With the full k-points, and relaxed only where that promised a gain, the best other state of short period (spins opposed in none of the pairs at 7.11 Å and all at 7.41 Å) lies 0.1 meV per U higher. An order that turns over less often, as with two layers up and two down, or unevenly, as with one spin in four, lies closer to parallel spins, at +0.1 meV per U with the full k-points, but isn't counted as the best other state. In the rougher runs, an opposed order at +0.1 meV per U has a gap in r²SCAN+U that is 0.06 eV wider than parallel spins'. The list leaves out further states, from +0.1 up.", "The electrons with a U may settle in several states, and this is the lowest that a search found in this cell."]}}